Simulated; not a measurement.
{"formula": "Ti3MoAs4", "space_group": "P-3m1", "property": "electric field gradients and quadrupole couplings", "method": {"name": "r²SCAN", "program": "dft", "known_error": "In our tests on 74 crystals, none a known magnet or with a U, 83 quadrupole couplings lay typically 10% from the measured ones, but small ones can be far off, and in four salts with nearly degenerate d orbitals Fe's Mössbauer splittings were mostly 1.6 to 3 times too large."}, "notes": ["The gradients are for atoms at rest. Vzz is the tensor's principal value of largest size. A coupling is the size of eQVzz/h, for the isotope's tabulated quadrupole moment Q (Stone, IAEA, INDC(NDS)-0833, 2021). A site's number counts its element's sites in the structure's order.", "The gradients are those of the magnetic state, whose order, uneven filling of the orbitals or slight distortion can give a site a gradient or an asymmetry that the structure's symmetry forbids. Where it makes a site's atoms differ, the largest is given. An NQR line leaves out the hyperfine field of that order, which would split it."], "caution": "Some of these results are doubtful; see the notes after them.", "values": {"sites": {"Ti1": {"Vzz_1e21_V_per_m2": -4.49, "asymmetry": 0.04, "isotope": "49Ti", "quadrupole_coupling_size_MHz": 26.8, "highest_NQR_line_MHz": 5.74}, "Ti2": {"Vzz_1e21_V_per_m2": -3.79, "asymmetry": 0.1, "isotope": "49Ti", "quadrupole_coupling_size_MHz": 22.7, "highest_NQR_line_MHz": 4.85}, "Mo": {"Vzz_1e21_V_per_m2": -8.63, "asymmetry": 0.04, "isotope": "95Mo", "quadrupole_coupling_size_MHz": 4.59, "highest_NQR_line_MHz": 1.38}, "As1": {"Vzz_1e21_V_per_m2": 1.19, "asymmetry": 0.07, "Vzz_axis": "along c", "isotope": "75As", "quadrupole_coupling_size_MHz": 8.92, "highest_NQR_line_MHz": 4.47}, "As2": {"Vzz_1e21_V_per_m2": -0.81, "asymmetry": 0.54, "Vzz_axis": "along c", "isotope": "75As", "quadrupole_coupling_size_MHz": 6.06, "highest_NQR_line_MHz": 3.17}}}, "structure": {"cell": {"a": 3.562, "c": 12.57}, "sites": [["Ti", "1a", 0, 0, 0], ["Ti", "2c", 0, 0, 0.2473], ["Mo", "1b", 0, 0, 0.5], ["As", "2d", "1/3", "2/3", 0.1237], ["As", "2d", "1/3", "2/3", 0.6262]], "relaxed_in": "r²SCAN", "starting_structure": "a calculated one from the Materials Project"}, "ground_state": {"method": "r²SCAN", "program": "dft", "energy_above_hull_meV_per_atom": 67, "magnetic_order": "antiferromagnetic"}, "notes_on_the_results": {"notes": ["By Löwdin's projections, As1's p orbital along the axis of Vzz holds 1.33 electrons, and the two across it 1.30 each on average; As2's p orbital along the axis of Vzz holds 1.28 electrons, and the two across it 1.24 each on average. These counts move charge from anions to cations, so they compare only between sites with like neighbours, and to about 0.03 electron. In our tests an imbalance of under 0.2 electron followed the gradient poorly.", "At Ti1, Ti2 and Mo, a coarser mesh of k-points may change the gradient by up to a quarter, or by 0.04 × 10²¹ V/m² where it is small.", "The remaining notes are on the crystal's structure and ground state.", "Only some starts reach its moments, and DFT often gives such a metal moments that the real one lacks, so this one's may not be real."]}, "run_times": {"this_property": ["r²SCAN single point with electric field gradients, 2 runs (16 atoms, spin-polarised): 2.1 min (324 k-points) and 5.6 min (672 k-points) on 16 vCPUs.", "r²SCAN single point (16 atoms, 392 k-points, spin-polarised): 3.3 min on 16 vCPUs (AMD EPYC).", "Together these used 2.9 vCPU-hours."]}}